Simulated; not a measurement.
{"formula": "SrHf(BO3)2", "space_group": "R-3", "property": "Seebeck coefficient against doping and temperature", "of": {"carriers": "electrons"}, "method": {"name": "Boltzmann equation at a constant relaxation time, on HSE06's bands with spin–orbit coupling, as our own script fitted them to its levels and r²SCAN's", "program": "The DFT code and BoltzTraP2 26.3.1", "known_error": "In our only tests with gaps over 1 eV in r²SCAN, on three oxides and TiCoSb, whose gaps reach 2.2 eV, it fell short of all 14 measured coefficients, typically by a third."}, "notes": ["BoltzTraP2 interpolated the bands from 159 k-points that symmetry leaves distinct, and misses further points near the edges by about 1 meV.", "Each mass is that of one parabolic band with as many electrons and the same conductivity or Seebeck coefficient.", "The values without an axis are for grains of all orientations side by side.", "While one sign of carrier conducts, the coefficient depends on how the relaxation time changes with energy, and not on its length. The second set of values has scattering in proportion to the density of states, which in doped crystals missed measurements by more, nearly always falling short, and sometimes had the wrong sign.", "The highest power factor is sought among the dopings of 10¹⁷ to 10²¹ per cm³ that give the coefficient the carriers' own sign, and leave the Fermi level within 0.5 eV of the gap.", "Doping only moves the Fermi level in the static crystal's bands, which is crude at 10²¹ per cm³. Phonon drag and polarons are left out, and whether the crystal can be so doped or so heated isn't calculated.", "The remaining notes are on the crystal's structure and ground state.", "The gap in r²SCAN is typically 20 to 30% too narrow, by our tests."], "structure": {"cell": {"a": 5.033, "c": 16.597}, "sites": [["Sr", "3a", 0, 0, 0], ["Hf", "3b", 0, 0, 0.5], ["B", "6c", 0, 0, 0.2395], ["O", "18f", 0.0361, 0.4272, 0.9075]], "relaxed_in": "r²SCAN", "starting_structure": "a calculated one, made by putting other elements into a structure from the Materials Project or the Crystallography Open Database and relaxing it with the learned potential PET-OMat"}, "values": {"net_doping_per_cm3": [1e+18, 1e+19, 1e+20, 1e+21], "seebeck_coefficient_microvolt_per_K": {"300 K": [-594, -398, -221, -98], "600 K": [-722, -524, -329, -153], "900 K": [-772, -574, -377, -185]}, "seebeck_coefficient_with_scattering_by_density_of_states_microvolt_per_K": {"300 K": [-494, -298, -120, -29], "600 K": [-613, -416, -224, -68], "900 K": [-685, -487, -291, -110]}, "seebeck_coefficient_by_axis_microvolt_per_K": {"a": {"300 K": [-594, -398, -222, -101], "600 K": [-724, -526, -332, -154], "900 K": [-774, -575, -378, -186]}, "c": {"300 K": [-596, -399, -218, -85], "600 K": [-714, -516, -321, -146], "900 K": [-768, -570, -372, -182]}}, "conductivity_over_relaxation_time_1e18_per_ohm_m_s": {"300 K": [0.021, 0.21, 2.0, 17], "600 K": [0.016, 0.16, 1.6, 14], "900 K": [0.012, 0.12, 1.2, 10]}, "conductivity_over_relaxation_time_by_axis_1e18_per_ohm_m_s": {"a": {"300 K": [0.024, 0.24, 2.4, 20], "600 K": [0.019, 0.19, 1.9, 16], "900 K": [0.014, 0.14, 1.4, 12]}, "c": {"300 K": [0.014, 0.14, 1.4, 11], "600 K": [0.01, 0.1, 1.0, 8.3], "900 K": [0.0073, 0.072, 0.71, 6.1]}}, "fermi_level_above_the_conduction_band_bottom_eV": {"300 K": [-0.1, -0.04, 0.03, 0.13], "600 K": [-0.29, -0.17, -0.05, 0.1], "900 K": [-0.51, -0.33, -0.15, 0.04]}, "conductivity_mass_in_electron_masses": {"300 K": [1.4, 1.4, 1.4, 1.6], "600 K": [1.7, 1.7, 1.8, 2.1], "900 K": [2.4, 2.4, 2.4, 2.8]}, "seebeck_mass_in_electron_masses": {"300 K": [2.2, 2.2, 2.5, 3.5], "600 K": [2.9, 2.9, 3.0, 3.1], "900 K": [2.9, 2.9, 2.9, 2.8]}, "highest_power_factor_over_relaxation_time_1e10_W_per_m_K2_s": {"300 K": 17, "600 K": 32, "900 K": 35}, "doping_at_that_power_factor_per_cm3": {"300 K": 8e+20, "600 K": 8e+20, "900 K": 1e+21}, "seebeck_coefficient_at_that_power_factor_microvolt_per_K": {"300 K": -111, "600 K": -166, "900 K": -188}, "gap_of_these_bands_eV": 7.07}, "ground_state": {"method": "r²SCAN", "program": "dft", "energy_above_hull_meV_per_atom": 0, "magnetic_order": "none"}, "notes_on_the_results": {"notes": ["The bands are r²SCAN's, corrected by a fit to HSE06's own levels at 44 k-points. Near the edges the fit misses a point that is left out of it by about 4 meV, on average.", "The bands have a gap of 7.07 eV, against a gap of 5.84 eV in r²SCAN with spin–orbit coupling.", "Within 0.3 eV of their bottom, the conduction bands have minima at the zone-boundary point k = (0, 0, 1.5) (one valley), at Γ (one valley, 0.03 eV higher) and at the zone-boundary point k = (0, 0.5, 1) (3 valleys, 0.08 eV higher). Here k is in the reciprocal axes of the conventional cell. Valleys with a barrier of under 15 meV between them count as one."]}, "run_times": {"this_property": ["r²SCAN+SOC single point with band energies, 3 runs (10 atoms, 81 k-points): from 8 s (bands at 10 k-points) to 20 s (bands at 142 k-points) on 16 vCPUs (Intel Xeon), summing to 40 s.", "r²SCAN+SOC single point with band energies, 2 runs (10 atoms, 81 k-points, bands at 3 k-points): 15 to 16 s each on 4 vCPUs (Intel Xeon).", "Gaussian-process model of a hybrid's correction to the bands, 3 runs: 1 to 2 s each on 4 vCPUs (AMD EPYC), summing to 5 s.", "HSE06+SOC single point with band energies, 2 runs (10 atoms, 50 k-points, light settings): 1.8 min (bands at 15 k-points) and 2.0 min (bands at 19 k-points) on 16 vCPUs (Intel Xeon).", "BoltzTraP2, band interpolation and Boltzmann transport (10 atoms, 12 bands, 159 irreducible k-points): 11 s on 4 vCPUs (AMD EPYC).", "BoltzTraP2, band interpolation and search for valleys (10 atoms, 12 bands, 159 irreducible k-points): 3 s on 4 vCPUs (AMD EPYC).", "Together these used 75 vCPU-minutes."]}}